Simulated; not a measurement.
{"formula": "Na2NiVF7", "space_group": "Imma", "property": "dielectric response", "method": {"name": "r²SCAN+U (U = 2.4 eV on Ni and 1 eV on V) finite displacements for the vibrations and the Born charges, by forces and Berry phases, and HSE06 perturbation theory for the electronic permittivity, at 0 K, in its magnetic order", "program": "dft", "known_error": "In our tests of this method on magnetic insulators in which HSE06 gave a value, most of them with a U, the electronic permittivity was typically 5% from the measured one (12 crystals, whose mean errors reached 10%), and the static one typically 7% (15, many measured at room temperature, whose mean errors reached 21%)."}, "notes": ["Perturbation theory here doesn't take r²SCAN with spin, so the electronic permittivity is HSE06's, on the same structure.", "The indices and the reflectance, at normal incidence, hold well below the gap and above the vibrations, and the polarisability is by Clausius and Mossotti's relation. A single permittivity is a mean over directions, and the single index and the reflectance follow from the mean electronic permittivity. The principal indices are listed lowest first, and the birefringence is their spread.", "Tensors have x along a and y in the plane of a and b, and a Born tensor is that of the atom at its site's listed position, with a row for each direction of the field. An element's sites are numbered in the structure's order.", "The listed frequencies are harmonic, at Γ and transverse, with each degenerate set given once, and a negative one is imaginary. Stability away from Γ wasn't calculated.", "The remaining notes are on the crystal's structure and ground state.", "In our tests on five chlorides and bromides, the gap in r²SCAN with a U was up to 1.5 eV too narrow. We have tested no fluoride, whose gap may be several eV too narrow.", "r²SCAN+U can choose the wrong magnetic order, or give one to a crystal that really has none."], "caution": "Some of these results are doubtful; see the notes after them.", "structure": {"cell": {"a": 7.221, "b": 10.253, "c": 7.434}, "sites": [["Na", "4a", 0, 0, 0], ["Na", "4c", 0.25, 0.25, 0.25], ["Ni", "4d", 0.25, 0.25, 0.75], ["V", "4b", 0, 0, 0.5], ["F", "4e", 0, 0.25, 0.8518], ["F", "8h", 0, 0.0913, 0.2691], ["F", "16j", 0.2014, 0.1167, 0.5608]], "relaxed_in": "r²SCAN+U (U = 2.4 eV on Ni and 1 eV on V)", "starting_structure": "a calculated one from the Materials Project"}, "values": {"static_permittivity": null, "electronic_permittivity": 2.13, "ionic_permittivity": null, "refractive_index": 1.46, "principal_refractive_indices": [1.446, 1.465, 1.466], "birefringence": 0.02, "reflectance_below_the_gap": 0.035, "electronic_polarisability_Å3_per_formula_unit": 8.98, "static_permittivity_tensor": null, "electronic_permittivity_tensor": [[2.15, 0, 0], [0, 2.15, 0], [0, 0, 2.09]], "born_charges_e": [{"site": "Na1", "mean": 1.12, "tensor": [[1.2, 0, 0], [0, 0.99, -0.09], [0, -0.01, 1.16]]}, {"site": "Na2", "mean": 1.13, "tensor": [[1.06, 0, -0.12], [0, 1.19, 0], [-0.2, 0, 1.13]]}, {"site": "Ni", "mean": 2.12, "tensor": [[2.14, 0, 0.22], [0, 2.16, 0], [0.05, 0, 2.06]]}, {"site": "V", "mean": 3.16, "tensor": [[3.27, 0, 0], [0, 3.33, -0.11], [0, 0.11, 2.87]]}, {"site": "F1", "mean": -1.07, "tensor": [[-1.63, 0, 0], [0, -0.77, 0], [0, 0, -0.8]]}, {"site": "F2", "mean": -1.05, "tensor": [[-0.74, 0, 0], [0, -0.98, 0.31], [0, 0.31, -1.43]]}, {"site": "F3", "mean": -1.09, "tensor": [[-1.14, -0.46, -0.27], [-0.5, -1.23, -0.37], [-0.29, -0.39, -0.89]]}], "infrared_active_frequencies_cm-1": [-13, -10, 34, 93, 102, 112, 117, 129, 134, 136, 146, 168, 175, 178, 183, 189, 229, 229, 231, 248, 255, 269, 315, 320, 362, 364, 405, 427, 483, 486, 504, 523, 534, 565], "permittivity_that_each_adds": null, "other_optical_frequencies_cm-1": [47, 100, 102, 107, 121, 132, 149, 163, 175, 177, 196, 200, 207, 216, 222, 239, 271, 274, 299, 301, 392, 396, 401, 423, 428, 544, 562, 564, 586], "highest_polar_longitudinal_frequency_cm-1": 636}, "ground_state": {"method": "r²SCAN+U", "program": "dft", "energy_above_hull_meV_per_atom": 7, "magnetic_order": "ferrimagnetic"}, "notes_on_the_results": {"notes": ["The static permittivity is too unsure to count as a result. A polar vibration, at 13i cm⁻¹, is too near zero to tell whether the crystal would distort, since for such a vibration a real frequency under 27 cm⁻¹ can't be told from an imaginary one. From the electrons and the real vibrations alone, the static permittivity would be 7.39 along a, 6.13 along b and 7.21 along c, with a mean of 6.91. That leaves out a polar vibration that came out imaginary or at zero, so a real crystal's value may be far higher for a field along that vibration's dipole.", "The lowest optical vibration's kinetic energy is 95% Na, and the highest one's 100% F.", "By site, the lowest vibration's kinetic energy is 56% Na2 and 38% Na1.", "The structure's symmetry forbids piezoelectricity.", "For comparison, the crystal was relaxed again and calculated wholly in PBEsol, with a U of 6.2 eV on Ni and 2.4 eV on V. Its volume there is 0.9% larger. Its gap on the k-mesh is then 1.80 eV. That gives a mean electronic permittivity of 2.32 and no firm static one, with the lowest vibration at 2i cm⁻¹. That relaxation, and any run in PBEsol with phonons or Berry phases, count in this record's times, but not in its values."]}, "run_times": {"this_property": ["r²SCAN+U finite-difference Γ-point phonons with their ground state (22 atoms, 72 k-points, spin-polarised): 19 min on 16 vCPUs (Intel Xeon).", "r²SCAN+U single point with Berry-phase polarisation, 3 runs (22 atoms, 4×4×4 k-mesh, spin-polarised): 46 to 96 s each on 4 vCPUs (Intel Xeon), summing to 3.2 min.", "r²SCAN+U single point with Berry-phase polarisation, 19 runs (22 atoms, 4×4×4 k-mesh, spin-polarised): 21 to 73 s each on 16 vCPUs, summing to 13 min.", "HSE06 single point (22 atoms, 16 k-points, spin-polarised): 4.9 min on 16 vCPUs (Intel Xeon).", "HSE06 DFPT permittivity and Born charges with their ground state (22 atoms, 16 k-points, further k-points of its own for the field's response, spin-polarised): 4.1 min on 32 vCPUs (Intel Xeon).", "PBEsol+U single point, 5 runs (22 atoms, spin-polarised): from 9 s (3×3×3 k-mesh, light settings) to 31 s (5×5×5 k-mesh) on 4 vCPUs (AMD EPYC), summing to 96 s.", "PBEsol+U search for the lowest filling of the orbitals, 2 runs (22 atoms, 2×2×2 k-mesh, spin-polarised, light settings): 10 to 84 s each on 4 vCPUs (AMD EPYC).", "PBEsol+U relaxation (22 atoms, 45 k-points, spin-polarised, 5 steps): 15 s on 16 vCPUs (AMD EPYC).", "PBEsol+U single point with band energies, 2 runs (22 atoms, 5×5×5 k-mesh, spin-polarised): 13 s (bands at 8 k-points) and 16 s (bands at 55 k-points) on 16 vCPUs (AMD EPYC).", "PBEsol+U DFPT Γ-point phonons, permittivity and Born charges with their ground state (22 atoms, 72 k-points, further k-points of its own for the field's response, spin-polarised): 11 min on 16 vCPUs (Intel Xeon).", "Together these used 16 vCPU-hours."]}}